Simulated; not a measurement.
{"material": "amorphous Si₉₀Al₁₀ oxynitride with 67% N", "family": "silicate glasses and oxynitrides", "design": {"base": "Si", "second": "Al", "second_percent": 10, "third": null, "third_percent": 0, "fourth": null, "fourth_percent": 0, "nitrogen": 67}, "nominal_atomic_percent": {"Al": 4.06, "N": 39.77, "O": 19.59, "Si": 36.58}, "method": "One cell of this glass, which learned potentials quenched from the melt and DFT then relaxed. One cell's values scatter about the glass's. Springs kept the hot anions from pairing. So fast a quench leaves more disorder than a real glass has, and the composition may really crystallise or unmix. VASP then calculated the cells in r²SCAN+rVV10 at one k-point, without spin. A cell counts as relaxed if no force is over 0.15 eV/Å. A learned potential proposes how the ions follow a strain or a field, and directions in which it slides are pinned. That can leave one cell's modulus a fifth too high. The moduli are Voigt's averages, an upper bound. Neighbours are counted within 1.32 times the cation's usual distance to its three nearest anions, and their means are over the cations. The mean bond length averages each kind of bond's median. The formation energy is from the elements' crystals and molecules, whose runs had their own cutoff and k-meshes, with no correction. The electrons' responses are plain r²SCAN's. The spectrum is of independent electrons on a finer mesh, with the empty bands raised by HSE06's shift. Tauc's line is fitted where α is 30,000 to 200,000 per cm, and no gap is given where it ends well below the cells' lowest transitions. The index is at 633 nm, from ε∞ in a finite field, with that spectrum's dispersion.", "check_against_measurements": {"summary": "Against measurements on dense films and bulk glasses of oxides and oxynitrides, this method's mean error, and its root-mean-square error in a change, were: density 1% low and 5% (45 cases); Young's modulus 18% low and 21% (29 cases); index 1% high and 3% (34 cases); dielectric constant κ 3% low and 37% (76 cases); Tauc gap 13% low and 23% (31 cases, and 1 with no value). Over amorphous materials of all sorts, they were 1% high and 2% for 50 bond lengths, and 1% high and 13% for 53 coordination numbers. No formation energy or thermal conductivity was compared.", "properties": {"density": {"bar": "met", "least_change_taken_as_resolved": "12%"}, "Young's modulus": {"bar": "missed, with an error in a change of 21% (23% among films), against a bar of 11% and 64% for predicting no change", "least_change_taken_as_resolved": "26%"}, "refractive index": {"bar": "missed, with an error in a change of 4.1% among films, against a bar of 3.5% and 19% for predicting no change", "least_change_taken_as_resolved": "7%"}, "dielectric constant κ": {"bar": "missed, with an error in a change of 37% (45% among films), against a bar of 15% and 90% for predicting no change", "least_change_taken_as_resolved": "45%"}, "Tauc gap": {"bar": "missed, with an error in a change of 23%, against a bar of 9% and 39% for predicting no change", "least_change_taken_as_resolved": "26%"}, "mean bond length": {"bar": "missed, with an error in a change of 2.7% among films, against a bar of 2% and 22% for predicting no change", "least_change_taken_as_resolved": "4%"}, "mean coordination number": {"bar": "missed, with an error in a change of 13% (15% among films), against a bar of 10% and 69% for predicting no change", "least_change_taken_as_resolved": "17%"}}}, "atoms_in_the_cell": {"Al": 4, "N": 40, "O": 20, "Si": 37}, "density_g_per_cm3": 2.879, "youngs_modulus_gpa": 208.107, "mean_coordination": 3.976, "mean_bond_length_angstrom": 1.724, "formation_energy_ev_per_atom": -1.639, "static_dielectric_constant": 7.354, "refractive_index": 1.877, "tauc_gap_ev": 4.984, "bulk_modulus_gpa": 136.951, "shear_modulus_gpa": 83.461, "electronic_dielectric_constant": 3.438, "hse06_gap_between_levels_at_gamma_ev": 4.515, "failures": [], "structure_from_the_learned_potential": {"cubic_cell_side_angstrom": 10.543, "positions_angstrom": {"Al": [[2.118, 8.046, 4.242], [10.398, 0.561, 8.822], [3.847, 4.488, 3.885], [8.946, 6.51, 5.35]], "N": [[4.333, 7.494, 0.736], [7.116, 6.137, 5.003], [6.696, 3.709, 6.427], [2.015, 3.613, 9.302], [8.763, 10.386, 9.325], [3.38, 1.334, 0.184], [8.867, 2.939, 0.737], [1.903, 4.156, 4.048], [5.016, 9.786, 1.022], [3.769, 10.014, 6.727], [8.673, 7.964, 4.172], [0.384, 0.589, 0.066], [3.34, 5.311, 2.354], [1.295, 7.151, 2.811], [5.513, 3.681, 3.921], [10.085, 4.621, 10.085], [0.747, 5.926, 8.437], [3.499, 9.129, 9.142], [8.709, 0.019, 4.489], [3.538, 5.742, 7.746], [9.617, 7.431, 6.946], [6.294, 1.754, 0.356], [2.159, 9.439, 1.087], [10.127, 2.344, 8.436], [7.564, 2.1, 2.951], [4.736, 3.127, 8.898], [3.595, 7.566, 5.223], [0.509, 9.793, 3.129], [6.068, 9.09, 4.792], [1.886, 1.5, 2.483], [0.766, 9.926, 7.753], [10.288, 2.324, 3.936], [5.372, 7.685, 7.219], [3.132, 9.64, 3.922], [8.768, 5.933, 1.597], [0.56, 4.262, 1.975], [6.374, 1.239, 5.149], [9.907, 8.558, 0.938], [6.541, 1.369, 7.984], [2.397, 1.58, 7.974]], "O": [[4.951, 1.416, 2.635], [9.935, 5.107, 4.999], [6.092, 5.386, 8.428], [2.092, 1.102, 5.216], [6.143, 9.577, 8.923], [4.422, 5.065, 10.4], [4.645, 5.301, 5.439], [2.033, 6.011, 0.226], [1.097, 3.563, 6.569], [1.889, 7.942, 7.282], [8.892, 7.045, 9.554], [4.334, 2.221, 6.288], [8.481, 0.32, 1.426], [8.699, 5.202, 7.607], [7.751, 9.947, 6.806], [7.236, 8.089, 0.619], [7.596, 3.439, 9.076], [0.51, 8.745, 5.261], [1.617, 5.971, 5.852], [6.069, 7.518, 2.781]], "Si": [[9.767, 9.247, 4.159], [4.916, 8.948, 8.104], [4.593, 4.884, 8.822], [4.386, 6.658, 6.412], [6.953, 7.658, 4.142], [0.98, 2.92, 3.02], [9.621, 6.4, 8.299], [0.276, 8.552, 6.875], [0.83, 8.579, 1.881], [7.193, 10.28, 5.306], [3.616, 8.984, 0.339], [3.144, 1.136, 6.47], [5.796, 8.23, 1.342], [9.498, 10.15, 0.351], [1.987, 6.265, 7.4], [7.775, 1.799, 1.294], [8.692, 7.281, 0.644], [9.559, 4.562, 1.205], [1.936, 0.279, 3.739], [3.597, 5.998, 0.857], [1.16, 5.006, 9.81], [0.852, 4.601, 5.361], [2.42, 9.468, 7.888], [1.152, 2.83, 7.988], [4.898, 0.927, 1.07], [1.848, 0.642, 0.93], [6.203, 4.724, 5.096], [6.022, 2.103, 3.657], [9.304, 3.201, 9.647], [7.409, 10.403, 8.326], [4.297, 9.118, 5.083], [6.216, 2.363, 9.319], [5.972, 2.125, 6.533], [3.232, 2.372, 9.348], [8.94, 1.511, 3.75], [1.644, 5.452, 2.641], [7.28, 4.52, 7.792]]}}, "structure_relaxed_by_dft": {"cubic_cell_side_angstrom": 10.535, "positions_angstrom": {"Al": [[2.117, 8.036, 4.246], [10.371, 0.559, 8.806], [3.841, 4.488, 3.895], [8.944, 6.505, 5.341]], "N": [[4.33, 7.485, 0.725], [7.115, 6.134, 4.994], [6.707, 3.704, 6.417], [2.007, 3.604, 9.296], [8.744, 10.385, 9.324], [3.379, 1.329, 0.183], [8.853, 2.935, 0.726], [1.906, 4.146, 4.047], [5.004, 9.775, 1.024], [3.777, 10.012, 6.72], [8.669, 7.962, 4.165], [0.379, 0.582, 0.054], [3.34, 5.319, 2.366], [1.276, 7.145, 2.825], [5.505, 3.677, 3.918], [10.079, 4.62, 10.07], [0.754, 5.94, 8.434], [3.486, 9.134, 9.133], [8.712, 0.025, 4.511], [3.54, 5.743, 7.743], [9.607, 7.426, 6.934], [6.292, 1.745, 0.356], [2.152, 9.428, 1.09], [10.113, 2.337, 8.416], [7.563, 2.1, 2.953], [4.732, 3.121, 8.888], [3.596, 7.562, 5.222], [0.5, 9.797, 3.122], [6.064, 9.08, 4.783], [1.88, 1.499, 2.471], [0.752, 9.927, 7.739], [10.289, 2.317, 3.943], [5.382, 7.682, 7.22], [3.117, 9.631, 3.924], [8.742, 5.918, 1.591], [0.552, 4.257, 1.977], [6.374, 1.235, 5.139], [9.896, 8.544, 0.942], [6.537, 1.368, 7.978], [2.4, 1.565, 7.966]], "O": [[4.948, 1.403, 2.636], [9.931, 5.098, 4.996], [6.097, 5.38, 8.421], [2.097, 1.113, 5.207], [6.127, 9.579, 8.927], [4.423, 5.045, 10.398], [4.647, 5.294, 5.441], [2.031, 5.998, 0.244], [1.105, 3.558, 6.566], [1.89, 7.949, 7.271], [8.883, 7.043, 9.548], [4.339, 2.228, 6.285], [8.474, 0.31, 1.43], [8.707, 5.191, 7.608], [7.732, 9.929, 6.805], [7.237, 8.103, 0.625], [7.592, 3.43, 9.063], [0.515, 8.736, 5.249], [1.615, 5.973, 5.845], [6.06, 7.506, 2.773]], "Si": [[9.76, 9.247, 4.154], [4.907, 8.94, 8.102], [4.594, 4.878, 8.813], [4.393, 6.659, 6.409], [6.948, 7.652, 4.132], [0.981, 2.915, 3.015], [9.616, 6.402, 8.292], [0.272, 8.55, 6.864], [0.822, 8.574, 1.886], [7.188, 10.264, 5.302], [3.606, 8.977, 0.336], [3.152, 1.142, 6.459], [5.788, 8.226, 1.335], [9.487, 10.136, 0.351], [1.991, 6.269, 7.393], [7.774, 1.793, 1.298], [8.68, 7.271, 0.645], [9.549, 4.553, 1.196], [1.928, 0.282, 3.734], [3.604, 5.986, 0.862], [1.162, 5.007, 9.8], [0.86, 4.593, 5.356], [2.414, 9.487, 7.877], [1.149, 2.816, 7.981], [4.894, 0.925, 1.069], [1.843, 0.636, 0.92], [6.205, 4.719, 5.087], [6.018, 2.102, 3.652], [9.301, 3.196, 9.631], [7.394, 10.395, 8.322], [4.294, 9.115, 5.073], [6.213, 2.36, 9.314], [5.979, 2.123, 6.524], [3.23, 2.369, 9.341], [8.926, 1.527, 3.785], [1.639, 5.449, 2.636], [7.285, 4.518, 7.781]]}}, "run_times": ["melt and quench on the learned potential PET-MAD-S 1.6 (with VASP's single points, to correct its pressure), 6 runs (98 to 101 atoms): 3,568 to 6,282 s each on 4 vCPUs (AMD EPYC, Intel Xeon).", "r²SCAN+rVV10 relaxation in VASP, 6 runs (98 to 101 atoms): 258 to 2,233 s each on 16 vCPUs (AMD EPYC).", "r²SCAN response to a field in VASP, 4 runs (101 atoms): 856 to 1,073 s each on 16 vCPUs (AMD EPYC).", "r²SCAN+rVV10 force constants in VASP, 4 runs (101 atoms): 381 to 895 s each on 16 vCPUs (AMD EPYC).", "r²SCAN+rVV10 elastic constants in VASP, 6 runs (98 to 101 atoms): 497 to 1,211 s each on 16 vCPUs (AMD EPYC, Intel Xeon).", "HSE06 levels in VASP, 4 runs (101 atoms): 73 to 126 s each on 16 vCPUs (AMD EPYC, Intel Xeon).", "r²SCAN optical spectrum in VASP, 4 runs (101 atoms): 332 to 552 s each on 16 vCPUs (AMD EPYC, Intel Xeon)."]}